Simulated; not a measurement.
{"formula": "MnSiN2", "space_group": "Pna2_1", "property": "vacancy", "of": {"defect": "N vacancy", "site": ["N", "4a", 0.0511, 0.5926, 0.3441], "charge": 0}, "method": {"name": "r²SCAN supercell, relaxed in a fixed cell", "program": "dft", "known_error": "In 25 pure metals the vacancy's energy was 0.3 eV from the measured one on average and up to 1.1 eV off, and five vacancies other than O's in compounds with a gap were 0.2 to 1.1 eV too low; no alloy or metallic compound was checked, and of magnetic compounds only two oxides, whose O vacancies were 0.3 and 0.9 eV too high."}, "notes": ["It is in an antiferromagnetic supercell of 128 atoms that repeats every 12.0 Å.", "In the compound the chemical potential of N is at most its element's, and wherever it is lower, the vacancy costs less by as much.", "Only the neutral defect was calculated, though in a crystal with a gap a charged one may cost less.", "An element's sites are numbered in the order in which the structure lists them.", "The remaining notes are on the crystal's structure and ground state.", "A real form can lie above another if it is made at high pressure or temperature. DFT can also misrank two forms, as r²SCAN puts rutile above anatase, and hcp Co above bcc.", "r²SCAN can choose the wrong magnetic order, or give one to a crystal that really has none."], "caution": "The crystal's structure or ground state is in some doubt; see the notes after the results.", "structure": {"cell": {"a": 5.234, "b": 6.446, "c": 5.074}, "sites": [["Mn", "4a", 0.077, 0.1252, 0], ["Si", "4a", 0.0692, 0.6249, 0.0028], ["N", "4a", 0.0511, 0.5926, 0.3441], ["N", "4a", 0.1112, 0.1579, 0.413]], "relaxed_in": "r²SCAN", "starting_structure": "a measured one from the Crystallography Open Database"}, "values": {"formation_energy_with_its_atom_put_in_its_element_eV": 4.41, "the_same_with_no_atom_moved_eV": 5.18, "element_as": "N₂ molecules", "change_of_net_moment_muB": 1.0}, "ground_state": {"method": "r²SCAN", "program": "dft", "energy_above_hull_meV_per_atom": 7, "magnetic_order": "antiferromagnetic"}, "notes_on_the_results": {"notes": ["Of the sites that DFT relaxed, the cheapest is N1.", "Relaxing moves the nearest atoms: 2 Si by under 0.01 Å on average. The distances that shorten by 0.4 Å or more, to under 3.6 Å, are 2 Mn–Si from 3.08 to 2.58 Å.", "The crystal's gap in r²SCAN is 2.48 eV, and the vacancy leaves 1.0 electrons in it, about 0.5 eV above the valence band, and 1.0 empty states in it, about 1.7 eV above the valence band, and 2.0 empty states in it, about 2.1 eV above the valence band.", "A learned potential (PET-OMat) gave DFT its first guesses, and found no other low minimum by pushing the atoms around this vacancy. From the undistorted crystal, DFT reached the same energy. Also relaxed: N2, 0.14 eV higher (its largest move is Mn's 0.50 Å, its shortest new contact is Mn–Si at 2.61 Å and its highest filled level lies about 0.6 eV above the valence band).", "The remaining notes are on the crystal's structure and ground state.", "The crystal lies 7 meV per atom above another structure of this formula, one from our own calculations in space group I-42d.", "Without a U, the gap in r²SCAN of a compound with moments on an open d shell can be several times too narrow."]}, "run_times": {"this_property": ["The learned potential PET-OMat, relaxations of a supercell with a vacancy (127 atoms, 2 defect positions): 2.0 min on 16 vCPUs (AMD EPYC).", "r²SCAN relaxation in a fixed cell, 5 runs (4 k-points, spin-polarised): from 54 s to 4.3 min (both of those: 127 atoms, 6 steps) on 16 vCPUs, summing to 10 min.", "r²SCAN single point, 5 runs (spin-polarised): from 14 s (16 atoms, 128 k-points) to 3.5 min (127 atoms, 16 k-points) on 16 vCPUs, summing to 7.2 min.", "r²SCAN single point (16 atoms, 32 k-points, spin-polarised): 12 s on 4 vCPUs (Intel Xeon).", "Together these used 5.1 vCPU-hours.", "Its runs, timed or not, include those on the perfect crystal, but not any shared ones behind its element's energy."]}}